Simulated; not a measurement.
{"formula": "Ti4FeCo3", "space_group": "P4/mmm", "property": "orbital make-up of the electronic states", "method": {"name": "r²SCAN, with Löwdin's projections of the states", "program": "our DFT code", "known_error": "In our tests on 61 crystals, our DFT code and VASP agreed within 0.05 eV on a centre and 1 point on a share nine times in ten, but another choice of orbitals often changes a share by 10 to 60% of itself, and typically moves a centre by 0.1 eV, or by 0.3 for an early metal's d and 0.7 for a metal's p."}, "notes": ["Our DFT code projects the states on free atoms' orbitals, made orthogonal by Löwdin's method, and our own script averages over energy, so counts and shares are approximate.", "A shell's centre is the mean energy of the middle 80% of its filled states, over all its element's atoms, and its marks are the means around their 10% and 90% points. Its count includes its share of the bonds, so a formally empty shell has one too.", "Energies are from the Fermi level, and states are counted down to −12 eV, or −17 for Ti 3d. A shell may have gaps between its marks, so its centre is a mean and needn't be a level. Weight in a distant band can pull a mark far out, and the centre too.", "Densities of states are of both spins, and are converged to about 5%, except beside narrow peaks and in dips. Those at the Fermi level are averaged over about 0.1 eV, so beside a steep edge they take in its tail.", "The rest of the states lies in shells that aren't named, such as most elements' outer s, or in no orbital, as between the atoms. Most metals' empty p shells aren't projected on, so their neighbours' counts and shares take in part of that weight.", "The remaining notes are on the crystal's structure and ground state.", "r²SCAN can give a metal moments that are too large, or that the real one lacks, and can choose the wrong order."], "values": {"filled_shells": {"Ti 3d": {"electrons_per_atom": 2.9, "centre_eV": -2.32, "lower_mark_eV": -4.1, "upper_mark_eV": -0.7}, "Fe 3d": {"electrons_per_atom": 6.9, "centre_eV": -1.99, "lower_mark_eV": -3.5, "upper_mark_eV": -0.9}, "Co 3d": {"electrons_per_atom": 7.8, "centre_eV": -2.63, "lower_mark_eV": -3.9, "upper_mark_eV": -1.4}}, "states_at_the_fermi_level_per_eV_per_atom": 0.53, "mean_states_per_eV_per_atom_in_ranges_from_the_fermi_level": {"−1.5 to 0 eV": 0.8, "−0.3 to 0 eV": 0.45, "0 to 0.3 eV": 0.56, "0 to 1.5 eV": 1.27}, "shares_at_the_fermi_level_percent": {"Ti 3d": 58, "Co 3d": 14, "Fe 3d": 7, "the rest": 21}, "states_at_the_fermi_level_per_eV_per_atom_of_its_element": {"Ti 3d": 0.61, "Fe 3d": 0.3, "Co 3d": 0.19}}, "structure": {"cell": {"a": 4.222, "c": 5.971}, "sites": [["Ti", "4i", 0, 0.5, 0.2481], ["Fe", "1a", 0, 0, 0], ["Co", "1b", 0, 0, 0.5], ["Co", "1c", 0.5, 0.5, 0], ["Co", "1d", 0.5, 0.5, 0.5]], "relaxed_in": "r²SCAN", "starting_structure": "a calculated one from the Alexandria database"}, "ground_state": {"method": "r²SCAN", "program": "our DFT code", "energy_above_hull_meV_per_atom": 0, "magnetic_order": "ferromagnetic"}, "notes_on_the_results": {"notes": ["Within 1.5 eV of the Fermi level the density of states, per eV and atom and averaged over about 0.1 eV, is highest (2.34) at +1.30 eV. Within 1.5 eV of the Fermi level it is lowest (0.40) at −0.30 eV."]}, "run_times": {"this_property": ["Our DFT code, r²SCAN single point with density of states (8 atoms, 486 k-points, 2,816-point k-mesh for the density of states, spin-polarised): 42 s on 16 vCPUs (AMD EPYC)."]}}